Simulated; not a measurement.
{"material": "amorphous Al₄₆Ge₂₄Mg₁₉Si₁₁ oxide", "family": "silicate glasses and oxynitrides", "design": {"base": "Al", "second": "Mg", "second_percent": 19, "third": "Si", "third_percent": 11, "fourth": "Ge", "fourth_percent": 24, "nitrogen": 0}, "nominal_atomic_percent": {"Al": 17.83, "Ge": 9.3, "Mg": 7.36, "O": 61.24, "Si": 4.26}, "method": "One cell of this glass, which learned potentials quenched from the melt and DFT then relaxed. One cell's values scatter about the glass's. Springs kept the hot anions from pairing. So fast a quench leaves more disorder than a real glass has, and the composition may really crystallise or unmix. VASP then calculated the cells in r²SCAN+rVV10 at one k-point, without spin. A cell counts as relaxed if no force is over 0.15 eV/Å. A learned potential proposes how the ions follow a strain or a field, and directions in which it slides are pinned. That can leave one cell's modulus a fifth too high. The moduli are Voigt's averages, an upper bound. Neighbours are counted within 1.32 times the cation's usual distance to its three nearest anions, and their means are over the cations. The mean bond length averages each kind of bond's median. The formation energy is from the elements' crystals and molecules, whose runs had their own cutoff and k-meshes, with no correction. The electrons' responses are plain r²SCAN's. The spectrum is of independent electrons on a finer mesh, with the empty bands raised by HSE06's shift. Tauc's line is fitted where α is 30,000 to 200,000 per cm, and no gap is given where it ends well below the cells' lowest transitions. The index is at 633 nm, from ε∞ in a finite field, with that spectrum's dispersion.", "check_against_measurements": {"summary": "Against measurements on dense films and bulk glasses of oxides and oxynitrides, this method's mean error, and its root-mean-square error in a change, were: density 1% low and 5% (45 cases); Young's modulus 18% low and 21% (29 cases); index 1% high and 3% (34 cases); dielectric constant κ 3% low and 37% (76 cases); Tauc gap 13% low and 23% (31 cases, and 1 with no value). Over amorphous materials of all sorts, they were 1% high and 2% for 50 bond lengths, and 1% high and 13% for 53 coordination numbers. No formation energy or thermal conductivity was compared.", "properties": {"density": {"bar": "met", "least_change_taken_as_resolved": "12%"}, "Young's modulus": {"bar": "missed, with an error in a change of 21% (23% among films), against a bar of 11% and 64% for predicting no change", "least_change_taken_as_resolved": "26%"}, "refractive index": {"bar": "missed, with an error in a change of 4.1% among films, against a bar of 3.5% and 19% for predicting no change", "least_change_taken_as_resolved": "7%"}, "dielectric constant κ": {"bar": "missed, with an error in a change of 37% (45% among films), against a bar of 15% and 90% for predicting no change", "least_change_taken_as_resolved": "57%"}, "Tauc gap": {"bar": "missed, with an error in a change of 23%, against a bar of 9% and 39% for predicting no change", "least_change_taken_as_resolved": "26%"}, "mean bond length": {"bar": "missed, with an error in a change of 2.7% among films, against a bar of 2% and 22% for predicting no change", "least_change_taken_as_resolved": "4%"}, "mean coordination number": {"bar": "missed, with an error in a change of 13% (15% among films), against a bar of 10% and 69% for predicting no change", "least_change_taken_as_resolved": "17%"}}}, "atoms_in_the_cell": {"Al": 18, "Ge": 9, "Mg": 7, "O": 60, "Si": 4}, "density_g_per_cm3": 3.449, "youngs_modulus_gpa": 121.404, "mean_coordination": 4.5, "mean_bond_length_angstrom": 1.833, "formation_energy_ev_per_atom": -2.741, "static_dielectric_constant": 8.025, "refractive_index": 1.677, "tauc_gap_ev": 4.994, "bulk_modulus_gpa": 82.337, "shear_modulus_gpa": 48.397, "electronic_dielectric_constant": 2.766, "hse06_gap_between_levels_at_gamma_ev": 4.922, "failures": [], "structure_from_the_learned_potential": {"cubic_cell_side_angstrom": 10.467, "positions_angstrom": {"Al": [[2.658, 8.885, 4.912], [7.065, 6.179, 4.782], [6.849, 2.903, 7.658], [8.128, 0.295, 9.33], [4.348, 5.052, 1.303], [4.863, 8.023, 7.071], [7.331, 6.627, 1.541], [7.123, 7.725, 8.865], [9.818, 2.95, 8.681], [10.008, 9.234, 5.538], [8.514, 3.891, 5.794], [3.631, 1.281, 5.471], [9.536, 5.739, 10.134], [10.346, 8.616, 9.38], [4.513, 2.231, 2.887], [7.237, 3.822, 1.561], [9.399, 9.383, 2.392], [4.096, 9.954, 2.448]], "Ge": [[6.506, 10.422, 6.776], [2.288, 9.65, 7.642], [4.636, 5.273, 8.54], [9.262, 6.53, 7.184], [1.843, 5.345, 3.095], [6.579, 9.114, 1.159], [7.183, 8.852, 4.275], [6.125, 3.684, 4.451], [0.52, 2.04, 5.866]], "Mg": [[3.775, 9.808, 10.013], [3.266, 3.926, 5.885], [4.15, 6.732, 4.177], [1.159, 6.461, 5.473], [1.56, 4.592, 8.429], [2.076, 3.008, 0.926], [9.787, 4.265, 3.164]], "O": [[3.685, 8.79, 8.3], [4.02, 5.496, 10.13], [0.298, 5.958, 3.712], [3.691, 2.262, 7.143], [0.672, 1.571, 1.232], [5.676, 3.899, 8.337], [4.658, 1.296, 9.511], [6.935, 2.955, 5.866], [4.971, 0.223, 6.138], [0.44, 9.86, 10.409], [5.028, 1.068, 1.615], [0.637, 9.636, 2.527], [10.394, 4.288, 9.623], [8.476, 5.389, 1.032], [7.192, 1.125, 7.992], [3.742, 0.789, 3.672], [6.59, 7.545, 0.087], [8.397, 6.4, 8.745], [4.511, 2.882, 4.67], [0.123, 7.069, 10.074], [6.78, 0.131, 0.026], [3.799, 3.417, 1.775], [1.105, 4.071, 2.187], [4.823, 9.058, 1.009], [8.821, 0.439, 1.724], [9.074, 8.113, 6.566], [6.26, 2.906, 2.885], [7.198, 7.092, 3.281], [8.525, 3.451, 7.633], [10.267, 0.471, 5.922], [8.152, 5.638, 6.14], [8.985, 8.943, 4.028], [6.318, 9.633, 2.923], [9.917, 3.199, 5.024], [2.429, 0.541, 8.775], [9.201, 1.669, 9.857], [2.573, 3.065, 9.5], [8.265, 8.401, 1.46], [2.766, 10.408, 1.165], [2.618, 5.361, 4.716], [8.597, 9.106, 9.105], [8.898, 3.043, 1.789], [2.08, 2.351, 5.187], [3.234, 5.101, 7.501], [7.57, 10.214, 5.456], [0.643, 2.671, 7.543], [0.332, 5.743, 7.103], [5.508, 5.312, 4.815], [3.601, 7.715, 5.894], [3.308, 6.043, 2.356], [3.572, 8.606, 3.475], [0.795, 8.856, 7.88], [2.535, 10.297, 6.015], [6.652, 2.773, 0.218], [5.622, 6.694, 8.039], [6.297, 7.776, 5.427], [7.847, 4.531, 4.076], [1.017, 8.359, 5.128], [6.084, 5.251, 1.636], [6.283, 9.006, 7.838]], "Si": [[3.323, 1.927, 8.659], [9.491, 1.726, 1.106], [5.745, 1.472, 0.261], [1.18, 10.4, 1.237]]}}, "structure_relaxed_by_dft": {"cubic_cell_side_angstrom": 10.467, "positions_angstrom": {"Al": [[2.659, 8.89, 4.893], [7.061, 6.18, 4.799], [6.873, 2.9, 7.667], [8.141, 0.289, 9.339], [4.346, 5.056, 1.312], [4.873, 8.015, 7.053], [7.326, 6.632, 1.554], [7.115, 7.715, 8.869], [9.838, 2.942, 8.681], [10.015, 9.22, 5.52], [8.522, 3.893, 5.797], [3.634, 1.284, 5.47], [9.538, 5.735, 10.135], [10.355, 8.613, 9.388], [4.524, 2.227, 2.891], [7.238, 3.83, 1.56], [9.39, 9.389, 2.395], [4.115, 9.96, 2.437]], "Ge": [[6.502, 10.423, 6.783], [2.292, 9.643, 7.622], [4.639, 5.266, 8.537], [9.27, 6.536, 7.187], [1.836, 5.351, 3.099], [6.567, 9.114, 1.14], [7.162, 8.853, 4.27], [6.132, 3.68, 4.455], [0.528, 2.024, 5.856]], "Mg": [[3.733, 9.799, 10.003], [3.273, 3.92, 5.883], [4.151, 6.729, 4.166], [1.202, 6.459, 5.51], [1.574, 4.614, 8.459], [2.076, 3.013, 0.932], [9.786, 4.263, 3.179]], "O": [[3.692, 8.778, 8.283], [4.012, 5.461, 10.131], [0.292, 5.953, 3.753], [3.673, 2.278, 7.131], [0.667, 1.584, 1.232], [5.69, 3.896, 8.334], [4.66, 1.312, 9.498], [6.944, 2.956, 5.88], [4.94, 0.218, 6.197], [0.461, 9.856, 10.414], [5.037, 1.077, 1.608], [0.628, 9.661, 2.543], [10.397, 4.282, 9.63], [8.468, 5.394, 1.029], [7.215, 1.122, 7.996], [3.77, 0.782, 3.677], [6.588, 7.533, 0.091], [8.397, 6.396, 8.751], [4.518, 2.871, 4.674], [0.136, 7.061, 10.073], [6.779, 0.138, 0.01], [3.795, 3.424, 1.794], [1.088, 4.089, 2.171], [4.81, 9.071, 0.977], [8.815, 0.441, 1.721], [9.068, 8.12, 6.555], [6.267, 2.905, 2.881], [7.174, 7.095, 3.296], [8.546, 3.453, 7.636], [10.25, 0.459, 5.884], [8.161, 5.639, 6.143], [8.973, 8.943, 4.029], [6.286, 9.625, 2.911], [9.921, 3.196, 5.027], [2.44, 0.533, 8.767], [9.203, 1.673, 9.862], [2.569, 3.067, 9.505], [8.254, 8.401, 1.472], [2.77, 10.444, 1.176], [2.632, 5.349, 4.713], [8.605, 9.098, 9.122], [8.895, 3.053, 1.796], [2.084, 2.344, 5.161], [3.233, 5.099, 7.494], [7.524, 10.245, 5.42], [0.65, 2.639, 7.541], [0.344, 5.736, 7.123], [5.505, 5.311, 4.829], [3.597, 7.715, 5.878], [3.303, 6.055, 2.35], [3.574, 8.611, 3.458], [0.794, 8.858, 7.886], [2.527, 10.304, 5.995], [6.662, 2.782, 0.214], [5.623, 6.691, 8.041], [6.28, 7.777, 5.446], [7.848, 4.532, 4.082], [1.023, 8.348, 5.124], [6.08, 5.254, 1.647], [6.296, 8.996, 7.836]], "Si": [[3.317, 1.933, 8.651], [9.484, 1.736, 1.106], [5.747, 1.481, 0.247], [1.182, 10.416, 1.246]]}}, "run_times": ["melt and quench on the learned potential PET-MAD-S 1.6 (with VASP's single points, to correct its pressure), 6 runs (98 to 103 atoms): 4,463 to 5,760 s each on 4 vCPUs (AMD EPYC).", "r²SCAN+rVV10 relaxation in VASP, 6 runs (98 to 103 atoms): 301 to 964 s each on 16 vCPUs (AMD EPYC, Intel Xeon).", "r²SCAN response to a field in VASP, 4 runs (98 to 103 atoms): 778 to 1,243 s each on 16 vCPUs (AMD EPYC, Intel Xeon).", "r²SCAN+rVV10 force constants in VASP, 4 runs (98 to 103 atoms): 594 to 1,231 s each on 16 vCPUs (AMD EPYC, Intel Xeon).", "r²SCAN+rVV10 elastic constants in VASP, 6 runs (98 to 103 atoms): 946 to 1,913 s each on 16 vCPUs (AMD EPYC, Intel Xeon).", "HSE06 levels in VASP, 4 runs (98 to 103 atoms): 97 to 191 s each on 16 vCPUs (AMD EPYC, Intel Xeon).", "r²SCAN optical spectrum in VASP, 4 runs (98 to 103 atoms): 333 to 741 s each on 16 vCPUs (AMD EPYC, Intel Xeon)."]}